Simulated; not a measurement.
{"formula": "TiTc", "space_group": "Pm-3m", "property": "optical response and colour of a metal", "method": {"name": "r²SCAN", "program": "dft", "known_error": "In our tests on 21 metals, its reflectance near 633 nm missed the measured one by 4 percentage points in the median, but by 19 to 28 in copper, TiN and AuAl₂, and in an earlier test by 38 in VN."}, "notes": ["The spectrum is that of independent particles, without local fields or spin–orbit coupling. The free electrons' damping isn't calculated, but taken as 0.1 eV. The transitions between bands are smeared by 0.1 eV, and their lifetimes, which would smooth peaks and dips, are left out.", "A reflectance is a flat surface's at normal incidence, and the colour is that of its mirror reflection in daylight. They and ε are means over polarisations. The film is free-standing and has that mean ε, and the sunlight is AM1.5G. The sphere is far smaller than the wavelength, and a value for a range is a mean over photon energy. The dip is the lowest clear local minimum from 390 to 750 nm, and its place is only rough.", "The lowest plasmon is taken as the first energy at which ε₁ rises through zero with an ε₂ under 2, or under 5 if that zero is sharp. The strongest peak of energy loss can lie far higher. Over 8 eV ε₁ often grazes zero, so the plasmon can be many eV wide, and another zero could have counted. Its energy hasn't been tested against measurement."], "values": {"unscreened_plasma_energy_of_free_electrons_eV": 7.74, "lowest_plasmon_eV": 11.09, "interband_onset_eV": null, "reflectance_percent": {"450 nm": 54, "550 nm": 49, "633 nm": 46, "650 nm": 45}, "permittivity_at_633_nm": {"ε1": 7.6, "ε2": 17}, "dip_in_reflectance": {"wavelength_nm": 700, "reflectance_percent": 42}, "interband_ε2": {"0.5 eV": 28, "0.75 eV": 35, "1 eV": 42, "1.25 eV": 14, "1.5 eV": 8.0, "2 eV": 17, "3 eV": 31, "5 eV": 18}, "colour_CIELAB": {"L*": 75, "a*": 1, "b*": -5, "C*": 5}, "sunlight_absorbed_by_an_opaque_piece_percent": 36, "daylight_through_a_10_nm_film_percent": 22, "absorption_of_a_small_sphere_in_water_um2_per_um3": {"400 to 700 nm": 9.0, "700 to 1350 nm": 6.5}, "mean_interband_ε2_from_800_to_2500_nm": 26}, "structure": {"cell": {"a": 3.09}, "sites": [["Ti", "1a", 0, 0, 0], ["Tc", "1b", 0.5, 0.5, 0.5]], "relaxed_in": "r²SCAN", "starting_structure": "a measured one from the Crystallography Open Database"}, "ground_state": {"method": "r²SCAN", "program": "dft", "energy_above_hull_meV_per_atom": 0, "magnetic_order": "none"}, "notes_on_the_results": {"notes": ["The mean ε₁ first rises through zero at 1.69 eV, but with an ε₂ of 11 that is too damped to count as a plasmon. The lowest zero that is sharp, or has little loss, is the plasmon at 11.09 eV.", "Up to 8 eV, the mean ε₂ of the transitions between bands has local peaks of 41 at 1.0 eV, 31 at 3.0 eV and 3.6 at 7.5 eV. It is already over 1 at 0.3 eV, the lowest energy that is looked at, so no onset is given. A clear window, in which it stays under 1 just above the plasmon, is looked for only where the plasmon lies under 5 eV.", "Between 0.5 and 5 eV, a small sphere of it in water absorbs with its most prominent peak at 1.61 eV, where its cross-section for each volume is 17 μm² per μm³ and ε is −4.1 + 10i. By 5 eV that cross-section has risen further, to 29. The sphere's plasmon needs ε₁ near −3.5 and a small ε₂."]}, "run_times": {"this_property": ["r²SCAN single point with independent-particle optics (2 atoms, 2,048 k-points, 20 empty bands): 16 s on 4 vCPUs (AMD EPYC)."]}}